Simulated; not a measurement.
{"formula": "LiCu2Si", "space_group": "Fm-3m", "property": "surface energy and work function", "of": {"face": "(1 1 0)", "termination": "LiCu2Si, with LiCu2Si at 2.02 Å beneath it as cut"}, "method": {"name": "r²SCAN on a slab", "program": "dft", "known_error": "In our r²SCAN tests, work functions were 0.2 eV too low on average and up to 0.7 (37 faces of 16 crystals), and five elements' mean surface energies within 21% of measurement; compounds' are untested."}, "notes": ["The surface stress is rough: in our test on one face of a metal, it went from 0.8 to 1.9 N/m with the mesh and the thickness.", "The cut breaks 17.4 Cu–Cu (2.85 Å), 17.4 Cu–Si (2.47 Å), 17.4 Li–Cu (2.47 Å) and 17.4 Li–Si (2.85 Å) bonds per nm², for the two new faces together.", "The slab is bare and stoichiometric. A learned potential (PET-OMat) chose its cut and starting positions, from which r²SCAN relaxed it. A reconstruction may have been missed, and no other thickness was tried."], "caution": "The crystal's structure or ground state is in some doubt; see the notes after the results.", "values": {"surface_energy_J_per_m2": 1.13, "work_function_eV": 4.14, "tensile_surface_stress_averaged_over_directions_N_per_m": 0.7, "outer_atoms_move_out_from_slab_middle_A": {"Li": 0.39, "Si": 0.0, "Cu": -0.18}}, "structure": {"cell": {"a": 5.701}, "sites": [["Li", "4a", 0, 0, 0], ["Cu", "8c", 0.25, 0.25, 0.25], ["Si", "4b", 0.5, 0.5, 0.5]], "relaxed_in": "r²SCAN", "starting_structure": "a measured one from the Crystallography Open Database", "slab": {"atoms": 28, "thickness_A": 14.1, "surface_cell": {"a": 4.03, "b": 5.7, "gamma": 90.0}}}, "ground_state": {"method": "r²SCAN", "program": "dft", "energy_above_hull_meV_per_atom": 10, "magnetic_order": "none"}, "notes_on_the_results": {"notes": ["The remaining notes are on the crystal's structure and ground state.", "Learned potentials relaxed some other structures of this formula and put them higher, and DFT didn't calculate them, so one may still be lower."]}, "run_times": {"this_property": ["The learned potential PET-OMat, first guess at the structure, which DFT may not use (4 atoms): 11 s on 4 vCPUs (AMD EPYC).", "The learned potential PET-OMat, screening and relaxations of candidate slabs, 3 runs (at most 112 atoms): from 28 s (1 face) to 1.9 min (7 faces) on 16 vCPUs (AMD EPYC), summing to 3.1 min.", "r²SCAN relaxation in a fixed cell, 5 runs (cell with vacuum): from 13 s (20 atoms, 81 k-points, 5 steps) to 1.8 min (40 atoms, 54 k-points, 8 steps) on 16 vCPUs, summing to 3.4 min.", "r²SCAN single point, 6 runs: from 29 s (4 atoms, 3,920 k-points) to 4.2 min (40 atoms, 112 k-points, cell with vacuum) on 4 vCPUs (Intel Xeon), summing to 10 min.", "r²SCAN single point, 4 runs: from 17 s (20 atoms, 196 k-points, cell with vacuum) to 52 s (40 atoms, 98 k-points, cell with vacuum) on 16 vCPUs (Intel Xeon), summing to 2.0 min.", "Together these used 3.0 vCPU-hours.", "These runs were for 5 cuts of its faces together."]}}